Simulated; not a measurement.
{"formula": "Ni2CoTi3(PO4)6", "space_group": "P1", "property": "orbital make-up of the electronic states", "method": {"name": "r²SCAN+U (U = 2.4 eV on Ni, 2.3 eV on Co and 1.4 eV on Ti), with Löwdin's projections of the states", "program": "our DFT code", "known_error": "In our tests on eleven compounds of Cr to Ni, VASP's U, which acts on other orbitals than our DFT code's, gave the d states 1 to 9 points more of the valence edge, in one made the lowest empty state another band's, and moved the d states' centre up by up to 0.4 eV and the anion's p down by up to 0.6 in the five where those were compared, while another choice of orbitals often changes a share by 10 to 60% of itself."}, "notes": ["Our DFT code projects the states on free atoms' orbitals, made orthogonal by Löwdin's method, and our own script averages over energy, so counts and shares are approximate.", "A shell's centre is the mean energy of the middle 80% of its filled states, over all its element's atoms, and its marks are the means around their 10% and 90% points. Its count includes its share of the bonds, so a formally empty shell has one too.", "What a shell has below the lowest energy that is counted, as in the 2s bands of N, O and F, is left out, so its count can be short.", "Energies are from the valence-band top, and states are counted down to −12 eV. A shell may have gaps between its marks, so its centre is a mean and needn't be a level. Weight in a distant band can pull a mark far out, and the centre too.", "The U lowers the filled states of the shell that it acts on and raises the empty ones, so these figures depend on its size.", "The shares of the highest filled and the lowest empty state are means over any states that are degenerate with them. Those within 0.3 eV can differ, since a flatter band nearby can outweigh that state.", "The rest of the states lies in shells that aren't named, such as most elements' outer s, or in no orbital, as between the atoms. Most metals' empty p shells aren't projected on, so their neighbours' counts and shares take in part of that weight.", "The remaining notes are on the crystal's structure and ground state.", "In our tests on oxides, the gap in r²SCAN with a U missed measured ones by 0.5 eV on average, and was about as often too wide as too narrow.", "r²SCAN+U can choose the wrong magnetic order, or give one to a crystal that really has none.", "With a U, an order of the d orbitals can distort a crystal far more than it really does."], "caution": "The crystal's structure or ground state is in some doubt; see the notes after the results.", "values": {"filled_shells": {"Ni 3d": {"electrons_per_atom": 8.2, "centre_eV": -4.28, "lower_mark_eV": -6.8, "upper_mark_eV": -2.8}, "Co 3d": {"electrons_per_atom": 7.2, "centre_eV": -2.18, "lower_mark_eV": -5.6, "upper_mark_eV": -0.1}, "Ti 3d": {"electrons_per_atom": 1.9, "centre_eV": -5.51, "lower_mark_eV": -8.8, "upper_mark_eV": -2.7}, "P 3p": {"electrons_per_atom": 1.0, "centre_eV": -6.68, "lower_mark_eV": -8.0, "upper_mark_eV": -3.7}, "O 2p": {"electrons_per_atom": 5.0, "centre_eV": -4.47, "lower_mark_eV": -8.2, "upper_mark_eV": -2.0}}, "shares_within_0.3_eV_of_the_valence_band_top_percent": {"Co 3d": 82, "O 2p": 14, "Ti 3d": 1, "P 3p": 1, "the rest": 2}, "shares_within_0.3_eV_of_the_conduction_band_bottom_percent": {"Ti 3d": 81, "O 2p": 11, "Ni 3d": 3, "P 3p": 2, "the rest": 4}, "shares_of_the_highest_filled_state_percent": {"Co 3d": 78, "O 2p": 18, "P 3p": 1, "Ti 3d": 1, "the rest": 2}, "shares_of_the_lowest_empty_state_percent": {"Ti 3d": 85, "O 2p": 7, "P 3p": 1, "the rest": 6}, "other_spins_edge_below_the_valence_band_top_eV": 0.82, "other_spins_edge_above_the_conduction_band_bottom_eV": 0.0, "top_and_bottom_have_opposite_spins": false}, "structure": {"cell": {"a": 8.396, "b": 8.404, "c": 8.407, "alpha": 61.21, "beta": 61.19, "gamma": 61.26}, "sites": [["Ni", "1a", 0, 0, 0], ["Ni", "1a", 0.5001, 0.4987, 0.4994], ["Co", "1a", 0.1414, 0.1375, 0.1374], ["Ti", "1a", 0.3531, 0.3523, 0.3525], ["Ti", "1a", 0.6435, 0.6422, 0.6434], ["Ti", "1a", 0.856, 0.8556, 0.855], ["P", "1a", 0.0459, 0.7449, 0.4539], ["P", "1a", 0.2445, 0.543, 0.9508], ["P", "1a", 0.4544, 0.0442, 0.7449], ["P", "1a", 0.5432, 0.9492, 0.2452], ["P", "1a", 0.7465, 0.4535, 0.0446], ["P", "1a", 0.9503, 0.2447, 0.5424], ["O", "1a", 0, 0.8132, 0.6162], ["O", "1a", 0.045, 0.8991, 0.261], ["O", "1a", 0.0863, 0.7431, 0.9424], ["O", "1a", 0.1155, 0.3126, 0.494], ["O", "1a", 0.1806, 0.3915, 0.9809], ["O", "1a", 0.2445, 0.5858, 0.4412], ["O", "1a", 0.2614, 0.0429, 0.8992], ["O", "1a", 0.3126, 0.4944, 0.1157], ["O", "1a", 0.3918, 0.977, 0.1822], ["O", "1a", 0.4066, 0.5701, 0.7524], ["O", "1a", 0.4417, 0.243, 0.586], ["O", "1a", 0.4934, 0.1151, 0.3124], ["O", "1a", 0.5188, 0.8895, 0.6592], ["O", "1a", 0.5713, 0.7511, 0.4069], ["O", "1a", 0.5877, 0.4399, 0.2435], ["O", "1a", 0.6168, 0.9987, 0.8129], ["O", "1a", 0.6601, 0.5177, 0.8902], ["O", "1a", 0.7429, 0.9424, 0.086], ["O", "1a", 0.7516, 0.4062, 0.5712], ["O", "1a", 0.8136, 0.6168, 0.9985], ["O", "1a", 0.8907, 0.6592, 0.5186], ["O", "1a", 0.9016, 0.2614, 0.0422], ["O", "1a", 0.9425, 0.086, 0.7424], ["O", "1a", 0.9798, 0.1825, 0.3903]], "relaxed_in": "r²SCAN+U (U = 2.4 eV on Ni, 2.3 eV on Co and 1.4 eV on Ti)", "starting_structure": "a calculated one from the Materials Project"}, "ground_state": {"method": "r²SCAN+U", "program": "our DFT code", "energy_above_hull_meV_per_atom": 28, "magnetic_order": "ferrimagnetic", "kind_of_order_is_decided_in_this_method": false}, "notes_on_the_results": {"notes": ["The remaining notes are on the crystal's structure and ground state.", "The crystal's structure is within 0.1 Å of space group R3.", "The crystal's relaxation began in space group R3 with 36 atoms in the primitive cell, and didn't keep that symmetry.", "The magnetic order is undecided, since the lowest states are too close to rank with confidence.", "The electrons with a U may settle in several states, and this is the lowest that a search found in this cell."]}, "run_times": {"this_property": ["Our DFT code, r²SCAN+U single point with density of states (36 atoms, 4×4×4 k-mesh, 8×8×8 k-mesh for the density of states, spin-polarised): 12 min on 16 vCPUs (AMD EPYC)."]}}